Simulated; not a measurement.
{"formula": "MgAu3", "space_group": "P6_3/mmc", "property": "plasma frequency and Fermi velocity", "method": {"name": "r²SCAN", "program": "The DFT code and BoltzTraP2 26.3.1", "known_error": "In our tests on 28 metals, its plasma frequencies missed the measured ones by 13% in the median and were mostly too high, most of all in the magnets Fe and FeSn, at 1.7 and 2.6 times the measured."}, "notes": ["BoltzTraP2 interpolated the bands from 5376 irreducible k-points. The sums over the Fermi surface are at 300 K, without spin–orbit coupling. The plasma frequency is Drude's, unscreened. All electrons are taken to have one mean free path λ, which isn't calculated. Correlations that make electrons heavier are left out."], "values": {"plasma_frequency_eV": 7.32, "rms_fermi_velocity_1e5_m_per_s": 11.5, "resistivity_times_mean_free_path_1e-16_ohm_m2": 11.0, "lowest_plasma_frequency_eV": 6.9, "highest_plasma_frequency_eV": 8.1, "resistivity_times_mean_free_path_along_best_axis_1e-16_ohm_m2": 9.47, "resistivity_times_mean_free_path_along_worst_axis_1e-16_ohm_m2": 12.0}, "structure": {"cell": {"a": 5.795, "c": 4.759}, "sites": [["Mg", "2c", "1/3", "2/3", 0.25], ["Au", "6h", 0.8318, 0.6636, 0.25]], "relaxed_in": "r²SCAN", "starting_structure": "a calculated one from the Materials Project"}, "ground_state": {"method": "r²SCAN", "program": "dft", "energy_above_hull_meV_per_atom": 6, "magnetic_order": "none"}, "notes_on_the_results": {"notes": ["The plasma frequency is 6.90 eV in the ab plane and 8.10 along c, with a root mean square of 7.32. On their own k-mesh, these sums have 0.27 states per eV and atom at the Fermi level.", "The resistivity times λ is 12.0 × 10⁻¹⁶ Ω m² in the ab plane and 9.47 along c, with a harmonic mean of 11.0.", "The remaining notes are on the crystal's structure and ground state.", "The crystal lies 6 meV per atom above another structure of this formula, one from the Materials Project in space group Cmcm."]}, "run_times": {"this_property": ["r²SCAN single point with band energies, 15 runs (8 atoms, 392 k-points): from 15 s (bands at 152 k-points) to 66 s (bands at 1,000 k-points) on 4 vCPUs, summing to 9.8 min.", "r²SCAN single point with band energies (8 atoms, 392 k-points, bands at 784 k-points): 9 s on 16 vCPUs (AMD EPYC).", "BoltzTraP2, band interpolation and Boltzmann transport, 5 runs (8 atoms, 6 bands): from 12 s (60 irreducible k-points) to 53 s (2,000 irreducible k-points) on 4 vCPUs, summing to 1.8 min.", "BoltzTraP2, band interpolation and Boltzmann transport (8 atoms, 6 bands, 5,376 irreducible k-points): 3.5 min on 32 vCPUs (AMD EPYC).", "Together these used 2.7 vCPU-hours."]}}